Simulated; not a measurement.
{"material": "Pt₃Sn(111) on Nb₂O₅(100) (B-type pentoxide structure)", "family": "metal films on oxides and halides", "design": {"metal": "Pt3Sn(111)", "substrate": "Nb2O5(100)"}, "interface": "Pt₃Sn(111) on Nb₂O₅(100) (B-type pentoxide structure)", "metal_structure": "L1₂", "model": "A clean film on a clean face, at 0 K. It is strained to a common cell with at least six of its atoms to a layer, and never to a smaller one or a multiple of that, even where the two lattices match, so it usually meets the face at many different sites. The work of adhesion is the work to part them, or twice the metal's surface energy if that is less. The contact angle follows from it by the Young–Dupré equation.", "method": "r²SCAN+rVV10 with PAW at 450 eV, in the DFT code. The learned potential PET-MAD searched for the face's reconstruction and the film's placing, and DFT relaxed the lowest that it found, with the ceramic's lower half held and the film's outer layers rigid. There is no dipole correction. Each material's crystal and surface energy, and an insulator's band edges, were calculated once beforehand, and aren't among this design's timed runs.", "check_against_measurements": {"summary": "The work of adhesion was compared with published wetting, mostly read at second hand (Harding 1970, Ogino 1973, Li 1992, Gladkikh 2015, and others). Nearly all is of liquid drops, whose works were divided by 0.78, the median ratio of the liquids' measured tensions to the calculated surface energies. On 46 pairs, changes were 0.73 J/m² off, against 0.84 for predicting none, but changes of substrate alone were no better than predicting none, and Fe, Co and Ni on silica came out about 1 J/m² too low. So the least change is supported only for a change of metal. A single contact angle, fitted to all pairs, does better, at 0.60. Pairs that reacted in the laboratory were left out, though some are allowed here, such as Ti on MgO. The angle was not scored, and the height and the barrier are unchecked. Three pairs that were found later, on Y₂O₃ and BaTiO₃, were missed by 0.4 to 0.6 J/m², and leave those figures nearly as they are. Only 16 of the listed crystals were compared, so the rest are unchecked, as are films of Sb, Bi and compounds.", "properties": {"work of adhesion": {"bar": "missed, with an error in a change of 0.73 J/m² where at most 0.45 was allowed, and 73% of signs right where 80% were needed", "least_change_taken_as_resolved": "0.8 J/m²"}}, "failed": {"a work of adhesion's change between two substrates": "an error in a change of 0.68 J/m², against a bar of 0.45 and 0.60 for predicting no change"}}, "warnings": ["A barrier below about 1 eV may be no barrier at all, since r²SCAN's Fermi level stops near its own conduction edge, which lies up to 0.8 eV below HSE06's.", "There is no Hubbard U, and no spin unless the metal is a magnet, so electrons that pass to the oxide's cations are poorly described.", "The film is perfectly ordered, and none of its elements is let gather at a face. Its contact angle is only formal."], "work_of_adhesion_J_per_m2": 0.99, "work_to_part_J_per_m2": 0.99, "work_to_part_before_sides_relax_J_per_m2": 1.46, "work_to_part_by_PET_MAD_J_per_m2": 0.51, "given_back_as_sides_relax_J_per_m2": {"film": 0.09, "ceramic": 0.38}, "contact_angle_degrees": 115, "metal_surface_energy_J_per_m2": 1.71, "ceramic_surface_energy_mean_of_both_faces_J_per_m2": 1.17, "first_layer_above_highest_ceramic_atom_angstrom": 2.13, "first_layer_to_nearest_ceramic_atom": {"Pt–O": {"least_angstrom": 2.16, "mean_angstrom": 2.95, "film_atoms": 6, "film_atoms_near_the_least": 2, "near_means_within_angstrom": 0.35}, "Pt–Nb": {"least_angstrom": 2.94, "mean_angstrom": 3.28, "film_atoms": 6, "film_atoms_near_the_least": 2, "near_means_within_angstrom": 0.35}, "Sn–O": {"least_angstrom": 2.19, "mean_angstrom": 2.19, "film_atoms": 2, "film_atoms_near_the_least": 2, "near_means_within_angstrom": 0.35}, "Sn–Nb": {"least_angstrom": 3.42, "mean_angstrom": 3.42, "film_atoms": 2, "film_atoms_near_the_least": 2, "near_means_within_angstrom": 0.35}}, "in_the_top_angstrom_of_a_cell_of_the_bare_face": "4 O and 2 Nb", "area_angstrom2": 54.0, "film_principal_strains": [-0.0087, -0.0215], "angle_as_laid_between_film_shortest_in_plane_bond_and_face_shortest_repeat_degrees": 29.7, "k_mesh": [5, 3, 1], "electron_barrier_with_HSE06_edges_eV": 0.53, "ceramic_HSE06_gap_on_its_mesh_eV": 4.18, "barrier_range_over_the_middle_atoms_eV": 0.4, "barrier_definition": "The bulk's HSE06 conduction edge, lined up on the electrostatic potential at the slab's middle atoms, less the slab's r²SCAN+rVV10 Fermi level. The range is the span of those atoms' line-ups. That span is between single sites of a thin, relaxed slab, and isn't the mean's error. In 173 test designs the innermost atoms alone moved the mean by at most about 0.25 eV.", "bulk_HSE06_and_r2SCAN_edges_seconds_on_16_CPUs": 34, "crystals": ["Nb₂O₅ is indexed in C2/c, with a = 12.775 Å, b = 4.868 Å, c = 5.549 Å, β = 105.1°, as DFT relaxed it. It started from the Crystallography Open Database's entry 1528678, which PET-MAD relaxed first.", "Pt₃Sn is indexed in Pm-3m, with a = 4.010 Å, as DFT relaxed it. It started from the Crystallography Open Database's entry 1523555, which PET-MAD relaxed first."], "structure_relaxed_by_PET_MAD": {"cell_angstrom": [[0.0, 5.549, 0.0], [-9.736, 0.0, 0.0], [0.0, 0.0, 31.642]], "elements": ["O", "O", "O", "O", "Nb", "Nb", "Nb", "Nb", "O", "O", "O", "O", "O", "O", "O", "O", "O", "O", "O", "O", "Nb", "Nb", "Nb", "Nb", "O", "O", "O", "O", "O", "O", "O", "O", "Nb", "Nb", "Nb", "Nb", "O", "O", "O", "O", "O", "O", "O", "O", "O", "O", "O", "O", "Nb", "Nb", "Nb", "Nb", "O", "O", "O", "O", "Pt", "Pt", "Pt", "Pt", "Pt", "Pt", "Sn", "Sn", "Pt", "Pt", "Pt", "Pt", "Pt", "Pt", "Sn", "Sn", "Pt", "Pt", "Pt", "Pt", "Pt", "Pt", "Sn", "Sn", "Pt", "Pt", "Pt", "Pt", "Pt", "Pt", "Sn", "Sn"], "positions_angstrom": [[-0.161, 3.456, 5.5], [-5.029, 3.456, 5.5], [-4.705, 0.683, 5.501], [-9.573, 0.683, 5.501], [-3.788, 4.612, 6.29], [-8.656, 4.612, 6.29], [-1.082, 1.837, 6.291], [-5.95, 1.837, 6.291], [-2.546, 3.198, 6.31], [-7.414, 3.198, 6.31], [-2.32, 0.423, 6.31], [-7.188, 0.423, 6.31], [-0.503, 1.952, 8.089], [-5.371, 1.952, 8.089], [-4.365, 4.726, 8.088], [-9.233, 4.726, 8.088], [-2.711, 1.088, 9.42], [-7.579, 1.088, 9.42], [-2.157, 3.862, 9.42], [-7.025, 3.862, 9.42], [-1.182, 2.398, 9.815], [-6.05, 2.398, 9.815], [-3.686, 5.172, 9.814], [-8.554, 5.172, 9.814], [-0.35, 0.518, 10.628], [-5.218, 0.518, 10.628], [-4.518, 3.292, 10.628], [-9.386, 3.292, 10.628], [-2.092, 2.231, 11.743], [-6.96, 2.232, 11.748], [-2.784, 5.007, 11.747], [-7.652, 5.001, 11.744], [-1.236, 0.339, 12.501], [-6.102, 0.332, 12.49], [-3.632, 3.11, 12.514], [-8.499, 3.114, 12.525], [-0.288, 4.428, 12.945], [-5.154, 4.422, 12.942], [-4.593, 1.651, 12.944], [-9.461, 1.655, 12.944], [-2.963, 3.555, 14.309], [-7.861, 3.548, 14.335], [-1.929, 0.808, 14.291], [-6.825, 0.757, 14.271], [-4.687, 5.246, 15.949], [-9.539, 5.299, 15.91], [-0.202, 2.5, 15.99], [-5.068, 2.456, 15.844], [-3.617, 3.669, 16.046], [-8.478, 3.739, 16.082], [-1.313, 0.944, 16.026], [-6.176, 0.903, 15.99], [-2.643, 2.114, 16.895], [-7.459, 2.104, 16.868], [-2.23, 4.891, 16.846], [-7.109, 4.897, 16.894], [0.066, 9.044, 19.094], [-4.914, 6.39, 19.124], [-2.365, 7.591, 19.041], [-7.172, 4.816, 19.055], [0.079, 6.274, 19.152], [-4.678, 9.174, 19.059], [-2.33, 4.879, 19.038], [-7.284, 7.657, 19.053], [-1.734, 6.319, 21.46], [-6.571, 9.056, 21.464], [-4.146, 4.939, 21.524], [0.724, 7.685, 21.537], [-1.724, 9.081, 21.464], [-6.609, 6.272, 21.483], [-4.14, 7.713, 21.398], [0.737, 4.885, 21.394], [-3.321, 9.084, 23.827], [-8.19, 6.31, 23.827], [-0.887, 4.922, 23.827], [-5.755, 7.697, 23.827], [-3.321, 6.31, 23.827], [-8.19, 9.084, 23.827], [-0.887, 7.697, 23.827], [-5.755, 4.922, 23.827], [-0.076, 9.084, 26.142], [-4.944, 6.31, 26.142], [-2.51, 7.697, 26.142], [-7.378, 4.922, 26.142], [-0.076, 6.31, 26.142], [-4.944, 9.084, 26.142], [-2.51, 4.922, 26.142], [-7.378, 7.697, 26.142]]}, "structure_relaxed_by_DFT": {"cell_angstrom": [[0.0, 5.549, 0.0], [-9.736, 0.0, 0.0], [0.0, 0.0, 31.642]], "elements": ["O", "O", "O", "O", "Nb", "Nb", "Nb", "Nb", "O", "O", "O", "O", "O", "O", "O", "O", "O", "O", "O", "O", "Nb", "Nb", "Nb", "Nb", "O", "O", "O", "O", "O", "O", "O", "O", "Nb", "Nb", "Nb", "Nb", "O", "O", "O", "O", "O", "O", "O", "O", "O", "O", "O", "O", "Nb", "Nb", "Nb", "Nb", "O", "O", "O", "O", "Pt", "Pt", "Pt", "Pt", "Pt", "Pt", "Sn", "Sn", "Pt", "Pt", "Pt", "Pt", "Pt", "Pt", "Sn", "Sn", "Pt", "Pt", "Pt", "Pt", "Pt", "Pt", "Sn", "Sn", "Pt", "Pt", "Pt", "Pt", "Pt", "Pt", "Sn", "Sn"], "positions_angstrom": [[-0.161, 3.456, 5.5], [-5.029, 3.456, 5.5], [-4.705, 0.683, 5.501], [-9.573, 0.683, 5.501], [-3.788, 4.612, 6.29], [-8.656, 4.612, 6.29], [-1.082, 1.837, 6.291], [-5.95, 1.837, 6.291], [-2.546, 3.198, 6.31], [-7.414, 3.198, 6.31], [-2.32, 0.423, 6.31], [-7.188, 0.423, 6.31], [-0.503, 1.952, 8.089], [-5.371, 1.952, 8.089], [-4.365, 4.726, 8.088], [-9.233, 4.726, 8.088], [-2.711, 1.088, 9.42], [-7.579, 1.088, 9.42], [-2.157, 3.862, 9.42], [-7.025, 3.862, 9.42], [-1.182, 2.398, 9.815], [-6.05, 2.398, 9.815], [-3.686, 5.172, 9.814], [-8.554, 5.172, 9.814], [-0.35, 0.518, 10.628], [-5.218, 0.518, 10.628], [-4.518, 3.292, 10.628], [-9.386, 3.292, 10.628], [-2.1, 2.236, 11.718], [-6.965, 2.236, 11.728], [-2.786, 4.997, 11.72], [-7.656, 4.992, 11.722], [-1.239, 0.35, 12.485], [-6.109, 0.346, 12.481], [-3.605, 3.126, 12.577], [-8.47, 3.131, 12.6], [-0.282, 4.443, 12.936], [-5.147, 4.44, 12.928], [-4.619, 1.671, 12.941], [-9.487, 1.672, 12.942], [-2.975, 3.544, 14.323], [-7.87, 3.527, 14.349], [-2.043, 0.83, 14.185], [-6.912, 0.765, 14.193], [-4.742, 5.245, 15.831], [-9.595, 5.307, 15.796], [-0.186, 2.462, 15.824], [-5.038, 2.418, 15.749], [-3.708, 3.716, 16.114], [-8.578, 3.808, 16.159], [-1.373, 0.998, 15.907], [-6.232, 0.942, 15.91], [-2.568, 2.16, 16.858], [-7.424, 2.152, 16.795], [-2.258, 4.963, 16.754], [-7.126, 4.964, 16.828], [0.191, 9.102, 18.922], [-4.772, 6.43, 19.072], [-2.241, 7.711, 18.993], [-7.066, 4.904, 18.997], [0.172, 6.316, 19.08], [-4.616, 9.203, 18.913], [-2.244, 4.958, 18.943], [-7.171, 7.714, 18.972], [-1.704, 6.354, 21.401], [-6.532, 9.071, 21.38], [-4.118, 4.953, 21.417], [0.746, 7.738, 21.431], [-1.692, 9.12, 21.371], [-6.592, 6.286, 21.413], [-4.112, 7.739, 21.351], [0.757, 4.924, 21.34], [-3.361, 9.099, 23.749], [-8.229, 6.324, 23.749], [-0.927, 4.937, 23.749], [-5.795, 7.712, 23.749], [-3.361, 6.324, 23.749], [-8.229, 9.099, 23.749], [-0.927, 7.712, 23.749], [-5.795, 4.937, 23.749], [-0.115, 9.099, 26.064], [-4.984, 6.324, 26.064], [-2.549, 7.712, 26.064], [-7.418, 4.937, 26.064], [-0.115, 6.324, 26.064], [-4.984, 9.099, 26.064], [-2.549, 4.937, 26.064], [-7.418, 7.712, 26.064]]}, "run_times": ["search of a film's placings with PET-MAD (88 atoms): 92 s on 16 vCPUs (AMD EPYC).", "r²SCAN+rVV10 relaxation of a slab, 5 runs (32 to 88 atoms): 39 to 773 s each on 16 vCPUs (AMD EPYC, Intel Xeon).", "r²SCAN+rVV10 levels of a slab (88 atoms): 63 s on 16 vCPUs (AMD EPYC)."]}